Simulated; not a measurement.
{"formula": "LaP", "space_group": "Fm-3m", "property": "relaxed structure and ground state", "method": {"name": "r²SCAN+D3", "program": "dft", "in_general": "The crystal is relaxed with density functional theory in a plane-wave PAW code, using r²SCAN+D3, with spin. That is r²SCAN, a meta-GGA functional, with the D3(BJ) correction for dispersion forces. DFT starts from a learned potential's guess (PET-MAD or PET-OMat) where that lies near the starting structure, and from the starting structure too where the guess goes far. A few collinear magnetic orders are tried wherever a moment survives, and the relaxation keeps the starting symmetry unless such an order lowers it. All this is at 0 K, for perfectly ordered crystals, without zero-point energy, spin–orbit coupling or a Hubbard U. D3 adds an attraction between pairs of atoms, whose strength goes by their elements and their numbers of neighbours. It is used with Becke–Johnson damping and without its three-body term. D4 has one, but its pair terms differ too, since they depend on charges and have other fitted numbers. In the binding between layers, chains or molecules, that difference outweighed the triples in about half of 38 crystals that we compared. For some elements the pairs' strength can change abruptly with the number of neighbours, which put steps of up to 75 meV per atom in the energies of their measured crystals as we scaled the cells. Such steps turned up with Cr, Mn, Fe, Co, Ni, Ge, Mo, Tc, Ru, Pd, In, Sn, W, Re, Tl and Pb, though seldom with some of them."}, "structure": {"cell": {"a": 6.042}, "sites": [["La", "4a", 0, 0, 0], ["P", "4b", 0.5, 0.5, 0.5]], "relaxed_in": "r²SCAN+D3", "starting_structure": "a measured one from the Crystallography Open Database", "before_relaxation": {"space_group": "Fm-3m", "cell": {"a": 6.025}, "sites": [["La", "4a", 0, 0, 0], ["P", "4b", 0.5, 0.5, 0.5]]}}, "values": {"volume_Å3_per_atom": 27.57, "density_g_per_cm3": 5.12, "formation_energy_eV_per_atom": -1.829, "band_gap_eV": 0.07, "least_direct_gap_eV": 0.3, "magnetic_order": "none"}, "measured": ["Measured at an unlisted temperature: a = 6.025 Å (Meng and Ren, Journal of Solid State Chemistry 95, 346, 1991; COD 1538844). The relaxed volume is 0.8% larger."], "notes_on_the_results": {"notes": ["Relaxed LaP: space group Fm-3m, 2 atoms in the primitive cell, 27.57 Å³ per atom, 5.12 g/cm³", "Neighbours: La has 6 P at 3.02 Å [LaP₆ octahedron]. P has 6 La at 3.02 Å.", "Formation energy: −1.829 eV per atom, from double hcp La (space group P6_3/mmc) and black P (space group Cmce; measured enthalpies usually start from red P or else from white P, which lies higher).", "Magnetism: no moments. No lower state came from starting with parallel spins.", "Band gap (r²SCAN+D3): 0.07 eV, indirect, from Γ to X. The least direct gap is 0.30 eV, at X."]}, "run_times": {"this_calculation": ["r²SCAN+D3 single point, 4 runs (2 atoms): from 1 s (1,024 k-points, light settings) to 4 s (1,024 k-points, spin-polarised, light settings) on 4 vCPUs (AMD EPYC), summing to 10 s.", "r²SCAN+D3 relaxation, 2 runs (2 atoms, 4 steps): 6 s (12×12×12 k-mesh) and 9 s (16×16×16 k-mesh) on 4 vCPUs (AMD EPYC).", "r²SCAN+D3 single point with band energies, 3 runs (2 atoms, 9×9×9 k-mesh): from 1 s (bands at 13 k-points) to 2 s (bands at 132 k-points) on 4 vCPUs (AMD EPYC), summing to 4 s.", "s-dftd3, D3 dispersion energies at several volumes (2 atoms): 1 s on 4 vCPUs (Intel Xeon).", "Together these used 2.0 vCPU-minutes."]}}